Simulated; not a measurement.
{"formula": "WS2", "space_group": "P6_3/mmc", "property": "point defect", "of": {"defect": "Mo on W's site"}, "method": {"name": "HSE06 supercell at one k-point, with the atoms held where r²SCAN+rVV10 left them after a search in PBEsol, and corrected for its size", "program": "VASP 6.6.1, with our DFT code for the band gap and the permittivities, and pydefect 0.10.1 for the correction", "known_error": "This sort of defect wasn't checked systematically, but donors' levels deeper than 0.1 eV were 0.3 eV from measured ones on average, and anion vacancies' 0.5 eV."}, "notes": ["Charges from +2 to −2 were calculated, in a supercell of 54 atoms whose images lie 9.5 Å apart. There, at one mean-value k-point, away from Γ, VASP relaxed 15 defect structures with PBEsol, and then, with r²SCAN+rVV10, the best at each charge that the defect held. A relaxation stops, often at its first step in the second functional, once it is predicted to gain under 4 meV more in the first or 8 meV in the second, and that gain is counted. One that runs out of steps may have up to 50 meV left. The size correction (after Kumagai and Oba) uses a static permittivity of 5.2 to 13.2 by axis.", "Where Mo has a partly filled d or f shell, its levels are less sure, since its structures and spins are r²SCAN's, and a hybrid too can misplace such a shell.", "Only the nearest neighbours are listed, so longer bonds may be left out.", "The remaining notes are on the crystal's structure and ground state.", "A crystal with this formula and space group has been made, but this one began from another, predicted structure, and needn't have the same arrangement of atoms.", "The gap in r²SCAN+rVV10 is typically 20 to 30% too narrow, by our tests."], "values": {"host_band_gap_eV": 1.66, "stable_charges": [0], "transition_levels": []}, "structure": {"cell": {"a": 3.173, "c": 12.623}, "sites": [["W", "2b", 0, 0, 0.25], ["S", "4f", "1/3", "2/3", 0.1263]], "relaxed_in": "r²SCAN+rVV10", "starting_structure": "a calculated one from the Open Quantum Materials Database"}, "ground_state": {"method": "r²SCAN+rVV10", "program": "our DFT code", "energy_above_hull_meV_per_atom": 6, "magnetic_order": "none"}, "notes_on_the_results": {"notes": ["VASP then ran HSE06 on two of the defect's structures and on the perfect cell, with the atoms held. Those are the states that were stable in r²SCAN or might become so, and the hybrid hasn't tested any other charge. The valence-band top is the perfect cell's highest level, moved by r²SCAN's step from its k-point to the true top, and the gap of 1.7 eV is HSE06's by our DFT code. These values leave out spin–orbit coupling, which narrows the ground state's gap by 0.06 eV.", "The defect is neutral at every Fermi level, with no level found in the gap. No positive state was found to be stable in the gap. No negative state was found to be stable in the gap (though the crossing (0/−1) lies only 0.37 eV inside the conduction band).", "Counting from the valence-band top, the study from r²SCAN+rVV10's energies, in the same gap, has no level in the gap.", "At a charge of 0, it has 6 S at 2.40 Å, where W had 6 S at 2.41 Å.", "The remaining notes are on the crystal's structure and ground state.", "The crystal lies 6 meV per atom above another structure of this formula, a measured one (COD 9012191) in space group P6_3/mmc too but with its atoms arranged differently."]}, "run_times": {"this_property": ["Our DFT code, r²SCAN single point, 2 runs (6 atoms): 3 s (98 k-points) and 4 s (432 k-points) on 4 vCPUs (AMD EPYC).", "Our DFT code, r²SCAN single point with band energies, 4 runs (6 atoms): from 3 s (98 k-points, bands at 14 k-points) to 6 s (243 k-points, bands at 4 k-points) on 4 vCPUs (AMD EPYC), summing to 19 s.", "Our DFT code, HSE06 single point with band energies (6 atoms, 243 k-points, bands at 4 k-points): 52 s on 16 vCPUs (AMD EPYC).", "Our DFT code, r²SCAN DFPT Γ-point phonons, permittivity and Born charges with their ground state (6 atoms, 243 k-points, further k-points of its own for the field's response): 17 s on 16 vCPUs (AMD EPYC).", "pydefect, finite-size charge corrections, 12 runs: 2 to 3 s each on 4 vCPUs, summing to 31 s.", "Its runs, timed or not, include those on the perfect crystal, and the semilocal search for the defect's structures."]}}